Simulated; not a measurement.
{"formula": "NbSe2", "space_group": "R-3m", "property": "relaxed structure and formation energy", "method": {"name": "r²SCAN+rVV10", "program": "dft", "known_error": "On layered crystals in our tests, it missed measured formation enthalpies by 0.08 eV per atom and volumes by 1.9% on average. Its competing phases and elements may have used any of our builds. Put on one zero, their energies agreed within 0.13 meV per atom in nine of ten, but about one magnetic run in fifty ended in another state."}, "notes": ["A learned potential took the relaxation's first steps, and DFT finished it. No distortion of lower symmetry was looked for, except any that an order of spins or orbitals brings, so the crystal may be unstable against one.", "The hull is built from a list of measured and predicted phases of these elements, in the same method. Most of those were relaxed by a learned potential and then loosely by DFT, which in a few left the potential's cell as it was.", "In our tests the cohesive energies of 22 transition metals missed by 0.4 eV per atom on average, and a compound carries its elements' errors in proportion.", "The states at the Fermi level are averaged over about 0.1 eV.", "The formation energy is relative to bcc Nb and trigonal Se."], "values": {"formation_energy_eV_per_atom": -0.954, "energy_above_hull_meV_per_atom": 55, "cohesive_energy_eV_per_atom": 5.01, "band_gap_eV": 0.0, "states_at_fermi_level_per_eV_per_atom": 0.64, "unenhanced_sommerfeld_coefficient_mJ_per_K2_per_mol_of_atoms": 1.5, "density_g_per_cm3": 6.16, "volume_Å3_per_atom": 22.55, "magnetic_order": "none", "dimensions_of_bonding": 2, "is_polar": false, "nearest_neighbours_Å": {"Nb–Se": 2.6}, "neighbours": {"Nb": "6 Se at 2.60 Å and 6 Nb at 3.48 Å [NbSe₆ octahedron, angles 84 to 96°]", "Se": "3 Nb at 2.60 Å"}, "lowest_mixture_of_other_formulas": [{"formula": "Nb7Se12", "space_group": "C2/m", "share_of_atoms": 0.704, "formation_energy_eV_per_atom": -1.029, "structure_is_by_analogy": true}, {"formula": "NbSe3", "space_group": "P2_1/m", "share_of_atoms": 0.296, "formation_energy_eV_per_atom": -0.801, "structure_is_from": "the Materials Project"}], "energy_above_that_mixture_meV_per_atom": 7}, "measured": ["Measured on NbSe2 (P63/mmc): Sommerfeld coefficient 6.83 mJ/(K²·mol of atoms).", "Measured on NbSe2 (P63/mmc): band gap 0 eV (a metal, no gap).", "Measured on NbSe2 (trigonal prismatic polymorph): band gap 0 eV (a metal, no gap).", "Measured on NbSe2 (P63/mmc): density 6.28 g/cm³.", "Measured on NbSe2 (P63/mmc): density 6.25 g/cm³.", "Measured on NbSe2 (P63/mmc): density 6.3 g/cm³.", "Measured on NbSe2 (P-6m2): volume 21.56 Å³/atom (diffraction).", "Measured on NbSe2 (P-6m2): volume 22.24 Å³/atom (diffraction)."], "structure": {"cell": {"a": 3.48, "c": 19.349}, "sites": [["Nb", "3a", 0, 0, 0], ["Se", "6c", 0, 0, 0.2479]], "relaxed_in": "r²SCAN+rVV10", "before_relaxation": {"source": "a calculated one from the Alexandria database", "space_group": "R-3m", "cell": {"a": 3.472, "c": 20.264}, "sites": [["Nb", "3a", 0, 0, 0], ["Se", "6c", 0, 0, 0.2499]]}}, "notes_on_the_results": {"notes": ["Through its 6 Se, Nb shares edges with 6 Nb.", "The strongest bonds, judged by their lengths, form layers, and the shortest contact between those is Se–Se at 3.73 Å.", "The crystal lies 55 meV per atom above another structure of this formula, a measured one (COD 1539310) in space group P6_3/mmc. That structure has a formation energy of −1.009 eV per atom and 22.5 Å³ per atom, and is listed with 6 atoms in its primitive cell. On its own mesh of k-points, that structure's gap is zero in r²SCAN+rVV10 (a full calculation may find another magnetic order, and a gap that differs by about 1 eV).", "Weak moments appear on a coarse mesh of k-points, but not on the finest."]}, "run_times": {"relaxation_and_ground_state": ["The learned potential PET-MAD, first guess at the structure, which DFT may not use (3 atoms): 12 s on 4 vCPUs (AMD EPYC).", "r²SCAN+rVV10 single point, 7 runs: from 4 s (3 atoms, 500 k-points, light settings) to 7 s (3 atoms, 500 k-points, spin-polarised, light settings) on 4 vCPUs, summing to 43 s.", "r²SCAN+rVV10 single point, 2 runs (6 atoms, spin-polarised, light settings): 5 s (250 k-points) and 7 s (256 k-points) on 16 vCPUs (AMD EPYC).", "r²SCAN+rVV10 relaxation, 2 runs (3 atoms, 578 k-points, spin-polarised, 7 steps): 16 to 30 s each on 4 vCPUs.", "r²SCAN+rVV10 relaxation, 4 runs (spin-polarised, 6 steps): from 21 s (3 atoms, 3,200 k-points) to 32 s (6 atoms, 1,600 k-points) on 16 vCPUs (AMD EPYC), summing to 95 s.", "r²SCAN+rVV10 single point with band energies (3 atoms, 722 k-points, bands at 319 k-points): 12 s on 4 vCPUs (AMD EPYC).", "Together these used 36 vCPU-minutes."]}}